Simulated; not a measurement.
{"title": "Co-reactant's ligand exchange, on hydroxylated bixbyite In₂O₃(111), with 3.4 bridging OH per nm²: first ZnMe₂ binds at O–H and loses Me as CH₄; and in this step H₂O replaces the grafted group's Me with OH, releasing CH₄", "sort": "co-reactant's ligand exchange", "process": "Steps of this sort occur in a co-reactant's half-cycle of atomic layer deposition. These molecules and this surface are one of many combinations that were calculated for comparison, and need not be a working process.", "equation": "O–ZnMe* + H₂O → O–Zn(OH)* + CH₄", "notation": "A star marks what is bound to the surface. The atoms before a grafted atom count the surface's hydrogens that its ligands have taken, and it may be bonded to more. Me is methyl.", "surface": "hydroxylated bixbyite In₂O₃(111), with 3.4 bridging OH per nm², carrying the product of O–H* + ZnMe₂ → O–ZnMe* + CH₄. Its Zn atom is bonded to one O and one OH of the face's own", "molecules": ["ZnMe₂, dimethylzinc", "H₂O, water", "CH₄, methane"], "series": [{"series": "on several surfaces: first ZnMe₂ binds at X–H and loses Me as CH₄; and in this step H₂O replaces the grafted group's Me with OH, releasing CH₄", "what_changes": "the surface", "here": "hydroxylated bixbyite In₂O₃(111), with 3.4 bridging OH per nm²"}, {"series": "on hydroxylated bixbyite In₂O₃(111), with 3.4 bridging OH per nm²: first ZnL₂ binds at O–H and loses L as HL; and in this step H₂O replaces the grafted group's L with OH, releasing HL", "what_changes": "the ligand L", "here": "Me"}], "method": {"slab": "The slab was cut from the bulk crystal, with 3 trilayers, of which the lowest is held. Water was split on it, at places that were sought with the learned potential PET-MAD and ranked in r²SCAN+rVV10. Its back has the same ending, which is held too. The cell has r²SCAN+rVV10's own lattice constants. For this record DFT relaxed all but the 49 held atoms of the slab's 142 (In₄₈ZnCH₁₄O₇₈), in a periodic cell of 14.32 by 14.32 Å at 120° (1.78 nm²) that is 27.5 Å high.", "dft": "Plane-wave PAW DFT in our DFT code, with a cutoff of 540 eV (around which the plane waves fade out), the Γ point alone, Gaussian smearing of 0.01 eV and a dipole correction. Each gas is one molecule in a box, at the same cutoff. Structures were converged on r²SCAN+rVV10's own forces, to 0.03 eV/Å unless a doubt says otherwise, by our optimiser, in which a learned potential only chooses the next point. Each energy is then a single point with a search for lower electronic states, magnetic ones included. The values in HSE06-D3(BJ), rev-vdW-DF2, RPBE and ωB97M-V are such single points on r²SCAN+rVV10's structures, and not those methods' own minima or saddles. RPBE has no dispersion term, so can put a state that dispersion binds, as it does a large adsorbed molecule, far too high.", "search": "Paths were searched with the potential PET-MAD (PET-MAD-S 1.6, learned from r²SCAN without spin), with D3(BJ) added. From 2 choices of reacting atoms it relaxed 198 poses with the bonds half made, tried to climb from 32 of them to saddles, and drove the bonds from 20 other starts, and found 46 paths, repeats included. The choices were of these sorts: at the grafted Zn, with the molecule's hydrogen going straight to the Me; at the grafted Zn, with the molecule's proton passed on by an OH bonded to one In and one Zn. A second learned potential made 171 further searches for saddles and relaxed 200 poses of the adsorbed gas. The path that is given began as the second potential's proposal. 6 of the lowest paths were then tried in DFT. The record gives one that runs downhill from the gas if there is one, and otherwise the lowest, preferring those without side reactions. Each saddle has a negative curvature in DFT, and was followed down on both sides. A lower path, or another reaction altogether, may exist. Any barrier between the gas and the path's start wasn't searched for in DFT.", "zero_point_terms": "They are harmonic, from the vibrations of 11 atoms at and around the reacting bonds, with all the others held. Each is for r²SCAN+rVV10's own states, and needn't suit a method whose value is between others.", "warnings": "The optimiser's points go through the program's interface for dynamics, which can warn of a trajectory's energy whenever the search jumps to an unrelated structure. A real change of electronic state at a given structure shows against its single point, and is then listed as a doubt."}, "known_errors": ["This sort of step missed our check against measurements. Against 4 measured apparent activation energies, of silanes with silica's OH and of water with Al–CH₃, with zero-point terms added, r²SCAN+rVV10 was off by 0.27 eV on average (31% of their mean size), and too low in 2. On the same structures the error was 0.26 eV (30%) in HSE06-D3(BJ), 0.28 eV (33%) in rev-vdW-DF2, 0.48 eV (56%) in RPBE. Of 5 differences over 0.3 eV between those cases, r²SCAN+rVV10 had the right sign in 3, and was off by 0.45 eV (55%) on average. One reference was measured in supercritical CO₂, and one is our slope through two measured rates. No barrier of a metal precursor, or on a nitride, was checked. As a rough test of energies, one molecule's ligand exchanges in r²SCAN+rVV10 released this share of a whole cycle's measured heat, which includes the film's condensation: 72% for Al₂O₃.", "In 97 random steps of this kind, searched with one potential, a second search with twice the tries found a path more than 0.1 eV lower, or one with no barrier, in 16, where barriers averaged 0.9 eV. Three slower ones hadn't ended, and neither search can find a mechanism that wasn't among its routes.", "On our structures, mostly of non-metals, VASP's single points repeated 133 of r²SCAN+rVV10's barriers to 0.008 eV on average (1% of their mean size), and 159 reaction energies to 0.012 eV (1%). A finer k-mesh moved such values by under 0.01 eV on average (under 1%), and by 0.17 eV at most.", "Energies are electronic ones, extrapolated to no smearing, with no zero-point, thermal or entropy terms and no spin–orbit coupling. They hold for this slab and coverage, and the slab's size wasn't varied for this case."], "reacting_bonds": {"site_and_mechanism": "at the grafted Zn, with the molecule's hydrogen going straight to the Me", "bonds_to_form": ["H144–C139", "Zn138–O143"], "bonds_to_break": ["O143–H144", "Zn138–C139"]}, "outcome": "One saddle was found on the path.", "values": [{"quantity": "barrier", "definition": "The energy of the saddle less that of the path's start.", "eV": {"r²SCAN+rVV10": 1.34, "HSE06-D3(BJ)": 1.46, "rev-vdW-DF2": 1.45, "RPBE": 1.66, "ωB97M-V": 1.48}, "agreement": "The slab's 4 methods with dispersion span 0.14 eV, or 10% of r²SCAN+rVV10's value.", "zero_point_term_to_add_eV": {"r²SCAN+rVV10": -0.14}}, {"quantity": "saddle's energy from the gas", "definition": "The energy of the saddle less that of the reactants apart. It's negative where the saddle lies below the gas's level.", "eV": {"r²SCAN+rVV10": 0.21, "HSE06-D3(BJ)": 0.44, "rev-vdW-DF2": 0.5, "RPBE": 1.2, "ωB97M-V": 0.44}, "agreement": "The slab's 4 methods with dispersion agree on the sign, and span 0.29 eV, or 138% of r²SCAN+rVV10's value. RPBE, without dispersion, has the same sign as r²SCAN+rVV10.", "zero_point_term_to_add_eV": {"r²SCAN+rVV10": -0.02}}, {"quantity": "reverse barrier", "definition": "The energy of the saddle less that of the path's end.", "eV": {"r²SCAN+rVV10": 1.02, "HSE06-D3(BJ)": 1.02, "rev-vdW-DF2": 0.94, "RPBE": 0.95, "ωB97M-V": 1.15}, "agreement": "The slab's 4 methods with dispersion span 0.21 eV, or 21% of r²SCAN+rVV10's value.", "zero_point_term_to_add_eV": {"r²SCAN+rVV10": -0.13}}, {"quantity": "adsorption energy", "definition": "The energy of the path's start less that of the reactants apart. It's negative where the gas binds, before it reacts. Only places near the reacting sites were searched.", "eV": {"r²SCAN+rVV10": -1.12, "HSE06-D3(BJ)": -1.02, "rev-vdW-DF2": -0.95, "RPBE": -0.46, "ωB97M-V": -1.04}, "agreement": "The slab's 4 methods with dispersion agree on the sign, and span 0.17 eV, or 15% of r²SCAN+rVV10's value. RPBE, without dispersion, has the same sign as r²SCAN+rVV10.", "zero_point_term_to_add_eV": {"r²SCAN+rVV10": 0.12}}, {"quantity": "reaction energy", "definition": "The energy of the products apart less that of the reactants apart. It's negative where the step releases energy. The surface after was relaxed from this path's end, and may not be in its lowest form.", "eV": {"r²SCAN+rVV10": -0.48, "HSE06-D3(BJ)": -0.28, "rev-vdW-DF2": -0.21, "RPBE": 0.18, "ωB97M-V": -0.4}, "agreement": "The slab's 4 methods with dispersion agree on the sign, and span 0.27 eV, or 56% of r²SCAN+rVV10's value. RPBE, without dispersion, has the opposite sign to r²SCAN+rVV10.", "zero_point_term_to_add_eV": {"r²SCAN+rVV10": 0.07}}, {"quantity": "reaction energy to the lowest product found", "definition": "The same equation's energy, to the lowest product of a separate search over sites and conformers, which a learned potential proposed and DFT relaxed. No path to that product was calculated. This case's series take this value. Its route or site, before it relaxed: at the grafted Zn, with the molecule's proton passed on by an OH bonded to one In and one Zn. In it O130 is bonded to H144, Zn138 and In115; Zn138 is bonded to O143, O130 and O128; O143 is bonded to H145 and Zn138; H144 is bonded to O130.", "eV": {"r²SCAN+rVV10": -0.68, "HSE06-D3(BJ)": -0.59, "rev-vdW-DF2": -0.61, "RPBE": -0.48, "ωB97M-V": -0.62}, "agreement": "The slab's 4 methods with dispersion agree on the sign, and span 0.09 eV, or 13% of r²SCAN+rVV10's value. RPBE, without dispersion, has the same sign as r²SCAN+rVV10."}, {"quantity": "reaction energy before anything leaves", "definition": "The energy of the path's end less that of the reactants apart.", "eV": {"r²SCAN+rVV10": -0.81, "HSE06-D3(BJ)": -0.58, "rev-vdW-DF2": -0.44, "RPBE": 0.25, "ωB97M-V": -0.71}, "agreement": "The slab's 4 methods with dispersion agree on the sign, and span 0.37 eV, or 46% of r²SCAN+rVV10's value. RPBE, without dispersion, has the opposite sign to r²SCAN+rVV10.", "zero_point_term_to_add_eV": {"r²SCAN+rVV10": 0.11}}, {"quantity": "desorption energy of what leaves", "definition": "The energy of the products apart less that of the path's end. It includes the surface's relaxation afterwards, and no barrier to it was searched for.", "eV": {"r²SCAN+rVV10": 0.33, "HSE06-D3(BJ)": 0.3, "rev-vdW-DF2": 0.23, "RPBE": -0.07, "ωB97M-V": 0.3}, "agreement": "The slab's 4 methods with dispersion agree on the sign, and span 0.10 eV, or 30% of r²SCAN+rVV10's value. RPBE, without dispersion, has the opposite sign to r²SCAN+rVV10.", "zero_point_term_to_add_eV": {"r²SCAN+rVV10": -0.04}}], "rate_constants": {"about": "log₁₀ of rates in s⁻¹ over one saddle at one site, by harmonic transition-state theory. Each takes its method's energies, and r²SCAN+rVV10's quantum vibrations of the atoms that the zero-point terms cover, with those under 50 cm⁻¹ raised to that. The spread is that of the methods with dispersion. It isn't the whole error, since tunnelling, other paths, anharmonic motion and the other atoms' entropy are left out. None is given where a barrier is too low for the theory, or from a molecule that the method binds by under 3kT. They haven't been checked against measurements, and aren't rates of growth or etching.", "tables": [{"of": "From the gas over the saddle. It's for a free site and an ideal gas at 1 Torr, and holds while adsorbed molecules mostly desorb again. None is given where they would mostly fill the site.", "rates": [{"celsius": 200, "log10_per_second": {"r²SCAN+rVV10": null, "HSE06-D3(BJ)": -2.7, "rev-vdW-DF2": -3.4, "RPBE": -10.8, "ωB97M-V": -2.7}}, {"celsius": 300, "log10_per_second": {"r²SCAN+rVV10": 0.0, "HSE06-D3(BJ)": -1.9, "rev-vdW-DF2": -2.5, "RPBE": -8.6, "ωB97M-V": -2.0}, "spread_in_decades": 2.5}, {"celsius": 400, "log10_per_second": {"r²SCAN+rVV10": 0.3, "HSE06-D3(BJ)": -1.4, "rev-vdW-DF2": -1.9, "RPBE": -7.1, "ωB97M-V": -1.4}, "spread_in_decades": 2.2}]}, {"of": "From the path's start over the saddle. The molecule can desorb instead, so this doesn't rank gases by how readily they react.", "rates": [{"celsius": 100, "log10_per_second": {"r²SCAN+rVV10": -3.8, "HSE06-D3(BJ)": -5.4, "rev-vdW-DF2": -5.3, "RPBE": -8.1, "ωB97M-V": -5.7}, "spread_in_decades": 1.9}, {"celsius": 200, "log10_per_second": {"r²SCAN+rVV10": -0.3, "HSE06-D3(BJ)": -1.6, "rev-vdW-DF2": -1.5, "RPBE": -3.8, "ωB97M-V": -1.8}, "spread_in_decades": 1.5}, {"celsius": 300, "log10_per_second": {"r²SCAN+rVV10": 1.9, "HSE06-D3(BJ)": 0.9, "rev-vdW-DF2": 0.9, "RPBE": -0.9, "ωB97M-V": 0.7}, "spread_in_decades": 1.2}, {"celsius": 400, "log10_per_second": {"r²SCAN+rVV10": 3.5, "HSE06-D3(BJ)": 2.6, "rev-vdW-DF2": 2.7, "RPBE": 1.1, "ωB97M-V": 2.5}, "spread_in_decades": 1.0}]}, {"of": "Backwards from the path's end over the saddle. The molecule can desorb instead, so this doesn't rank gases by how readily they react.", "rates": [{"celsius": 100, "log10_per_second": {"r²SCAN+rVV10": 0.3, "HSE06-D3(BJ)": 0.3, "rev-vdW-DF2": 1.4, "RPBE": null, "ωB97M-V": -1.4}, "spread_in_decades": 2.8}, {"celsius": 200, "log10_per_second": {"r²SCAN+rVV10": 2.8, "HSE06-D3(BJ)": 2.8, "rev-vdW-DF2": 3.7, "RPBE": null, "ωB97M-V": 1.5}, "spread_in_decades": 2.2}, {"celsius": 300, "log10_per_second": {"r²SCAN+rVV10": 4.5, "HSE06-D3(BJ)": 4.5, "rev-vdW-DF2": 5.2, "RPBE": null, "ωB97M-V": 3.4}, "spread_in_decades": 1.8}, {"celsius": 400, "log10_per_second": {"r²SCAN+rVV10": 5.7, "HSE06-D3(BJ)": 5.7, "rev-vdW-DF2": 6.3, "RPBE": null, "ωB97M-V": 4.7}, "spread_in_decades": 1.6}]}]}, "states": {"about": "All of these are r²SCAN+rVV10's, unless a key names another method. An atom's number is its place in the cell, and a bonded neighbour is any atom within about 1.3 times the sum of the covalent radii, which at a saddle can be a mere contact. Energies count from the surface before the step, with any arriving gas far away. An imaginary wavenumber is from DFT's curvature along a direction that the optimiser's model gave, so its size is a lower limit. Stiff vibrations are the harmonic ones above 1300 cm⁻¹, of the atoms around the reacting bonds alone. A slab's gap and edges are those of the whole thin slab at its k-points, surface states and underside included, so they aren't the material's own. Where a molecule has no bound empty level, its LUMO is a state of its box. The dipole is the whole cell's, and is positive where its positive end is on top.", "in_order": [{"state": "the surface before the step", "is": "a minimum", "lengths_Å": {"Zn138–C139": 1.92}, "stiff_vibrations_per_cm": [1455, 1458, 3022, 3097, 3110, 3829], "bonded_neighbours_Å": {"Zn138": "O128 1.92, O130 1.99, C139 1.92", "C139": "H142 1.09, H140 1.09, H141 1.09, Zn138 1.92"}, "bader_charges_e": {"Zn138": 1.04, "C139": -0.34}, "gap_eV": {"r²SCAN+rVV10": 1.72, "HSE06-D3(BJ)": 2.7}, "band_edges_from_the_vacuum_eV": {"r²SCAN+rVV10": {"highest_filled": -6.09, "lowest_empty": -4.37}, "HSE06-D3(BJ)": {"highest_filled": -6.79, "lowest_empty": -4.09}}, "dipole_e_Å": -0.36}, {"state": "the arriving gas", "is": "a molecule of H₂O", "lengths_Å": {"O143–H144": 0.96}, "stiff_vibrations_per_cm": [1642, 3811, 3913], "bonded_neighbours_Å": {"O143": "H144 0.96, H145 0.96", "H144": "O143 0.96"}, "bader_charges_e": {"O143": -1.13, "H144": 0.57}, "homo_lumo_gap_eV": {"r²SCAN+rVV10": 7.22, "HSE06-D3(BJ)": 7.97}}, {"state": "the path's start", "is": "a minimum", "energy_eV": -1.12, "lengths_Å": {"H144–C139": 4.27, "Zn138–O143": 3.64, "O143–H144": 0.98, "Zn138–C139": 1.92}, "bonded_neighbours_Å": {"Zn138": "O128 1.87, O130 2.08, C139 1.92", "C139": "H141 1.09, H142 1.09, H140 1.09, Zn138 1.92", "O143": "H144 0.98, H145 1.00, In104 2.29", "H144": "O143 0.98"}, "bader_charges_e": {"Zn138": 1.02, "C139": -0.33, "O143": -1.23, "H144": 0.6, "sum over the atoms from the gas": 0.01}, "gap_eV": {"r²SCAN+rVV10": 1.75, "HSE06-D3(BJ)": 2.72}, "dipole_e_Å": -0.25, "other_bonds_since_the_reactants": "In104–O143 formed"}, {"state": "the saddle", "is": "a saddle", "energy_eV": 0.21, "lengths_Å": {"H144–C139": 1.34, "Zn138–O143": 2.44, "O143–H144": 1.35, "Zn138–C139": 2.08}, "angles_deg": {"O143–H144–C139": 177, "Zn138–C139–H144": 60, "H144–O143–Zn138": 47, "C139–Zn138–O143": 73}, "imaginary_wavenumber_per_cm": 1103, "bonded_neighbours_Å": {"Zn138": "H144 1.83, O128 1.89, O130 1.93, C139 2.08", "C139": "H142 1.09, H140 1.09, H141 1.10, H144 1.34, Zn138 2.08", "O143": "H145 0.96, In104 2.18", "H144": "C139 1.34, Zn138 1.83"}, "bader_charges_e": {"Zn138": 1.23, "C139": -0.44, "O143": -1.22, "H144": 0.41}, "gap_eV": {"r²SCAN+rVV10": 1.75, "HSE06-D3(BJ)": 2.71}, "dipole_e_Å": 0.15, "other_bonds_since_the_reactants": "In104–O143 formed"}, {"state": "the path's end", "is": "a minimum", "energy_eV": -0.81, "lengths_Å": {"H144–C139": 1.09, "Zn138–O143": 1.92, "O143–H144": 2.61, "Zn138–C139": 2.58}, "bonded_neighbours_Å": {"Zn138": "O143 1.92, O128 1.92, O130 1.96", "C139": "H140 1.09, H141 1.09, H144 1.09, H142 1.10", "O143": "H145 0.96, Zn138 1.92, In104 2.21", "H144": "C139 1.09"}, "bader_charges_e": {"Zn138": 1.29, "C139": -0.07, "O143": -1.21, "H144": 0.04}, "gap_eV": {"r²SCAN+rVV10": 1.74, "HSE06-D3(BJ)": 2.71}, "dipole_e_Å": 0.09, "other_bonds_since_the_reactants": "In104–O143 formed"}, {"state": "the surface after the step", "is": "a minimum", "lengths_Å": {"Zn138–O143": 1.89}, "stiff_vibrations_per_cm": [3770, 3797], "bonded_neighbours_Å": {"Zn138": "O143 1.89, O128 1.89, O130 1.97", "O143": "H145 0.97, Zn138 1.89, In104 2.24"}, "bader_charges_e": {"Zn138": 1.27, "O143": -1.19}, "gap_eV": {"r²SCAN+rVV10": 1.7, "HSE06-D3(BJ)": 2.67}, "band_edges_from_the_vacuum_eV": {"r²SCAN+rVV10": {"highest_filled": -5.8, "lowest_empty": -4.1}, "HSE06-D3(BJ)": {"highest_filled": -6.46, "lowest_empty": -3.78}}, "dipole_e_Å": -0.08, "other_bonds_since_the_reactants": "In104–O143 formed"}, {"state": "the leaving gas", "is": "a molecule of CH₄", "lengths_Å": {"H144–C139": 1.09}, "bonded_neighbours_Å": {"C139": "H144 1.09, H140 1.09, H142 1.09, H141 1.09", "H144": "C139 1.09"}, "bader_charges_e": {"C139": 0.02, "H144": -0.01}, "homo_lumo_gap_eV": {"r²SCAN+rVV10": 9.74, "HSE06-D3(BJ)": 10.18}}]}, "structures": {"about": "Positions in Å of the reacting groups and the atoms that hold them, with the vacuum along +z. The slab is periodic in its plane, so two bonded atoms may be printed a cell apart. The minima and saddles are r²SCAN+rVV10's.", "the path's start": "In104 2.08 9.11 14.00; O128 5.56 11.40 15.31; O130 3.13 11.92 16.40; Zn138 5.02 11.41 17.10; C139 5.33 11.19 18.98; H140 4.89 10.24 19.31; H141 6.39 11.16 19.23; H142 4.86 11.99 19.54; O143 2.03 9.50 16.26; H144 2.82 8.94 16.36; H145 2.36 10.44 16.39", "the saddle": "In104 2.10 9.11 14.08; O128 5.50 11.30 15.35; O130 3.01 12.28 16.40; Zn138 4.20 10.78 16.62; C139 4.12 9.16 17.93; H140 3.71 8.15 17.93; H141 5.18 8.99 17.68; H142 4.02 9.58 18.93; O143 2.10 9.60 16.21; H144 3.10 9.40 17.09; H145 1.53 10.33 16.47", "the path's end": "In104 2.11 9.10 14.08; O128 5.44 11.24 15.36; O130 2.95 12.36 16.36; Zn138 3.91 10.65 16.36; C139 5.17 9.11 18.00; H140 5.38 8.69 18.98; H141 5.96 8.86 17.29; H142 5.14 10.20 18.15; O143 2.27 9.67 16.22; H144 4.22 8.71 17.66; H145 1.59 10.31 16.46"}, "run_times": ["search for the lowest product with the learned potential PET-MAD and D3(BJ), 2 runs (145 to 147 atoms): 473 to 735 s each on 16 vCPUs (AMD EPYC, Intel Xeon).", "first guesses at the step's saddles with the learned potential PET-MAD and D3(BJ), 2 runs (145 to 147 atoms): 500 to 605 s each on 16 vCPUs (AMD EPYC, Intel Xeon).", "relaxations with a learned potential, and not DFT, 3 runs (140 to 145 atoms): 39 to 60 s each on one shared H100.", "checks of the proposed structures with the learned potential PET-MAD and D3(BJ), 3 runs (145 to 147 atoms): 53 to 174 s each on 8 vCPUs (AMD EPYC, Intel Xeon).", "r²SCAN+rVV10 relaxation in our DFT code, with the learned potential PET-MAD choosing the steps, 14 runs (138 to 145 atoms): 54 to 297 s each on 16 vCPUs (AMD EPYC, Intel Xeon).", "r²SCAN+rVV10 single point in our DFT code, with a search for lower electronic states, 17 runs (138 to 145 atoms): 74 to 363 s each on 16 vCPUs (AMD EPYC, Intel Xeon).", "r²SCAN+rVV10 relaxation of a molecule in our DFT code, with the learned potential PET-MAD choosing the steps, 4 runs (3 to 9 atoms): 12 to 28 s each on 8 vCPUs (AMD EPYC, Intel Xeon).", "r²SCAN+rVV10 single point of a molecule in our DFT code, with a search for lower electronic states, 4 runs (3 to 9 atoms): 15 to 23 s each on 8 vCPUs (AMD EPYC, Intel Xeon).", "search for the step's paths with the learned potential PET-MAD and D3(BJ) (145 atoms): 7,514 s on 16 vCPUs (AMD EPYC).", "searches for saddles and their ends with a learned potential, and not DFT, 3 runs (145 atoms): 40 to 403 s each on one shared H100.", "turning groups about their bonds, with no energies: 2 s on 4 vCPUs (AMD EPYC).", "r²SCAN+rVV10 search for saddles and their ends in our DFT code, with the learned potential PET-MAD choosing the steps (145 atoms): 3,773 s on 16 vCPUs (Intel Xeon).", "rev-vdW-DF2 single point in our DFT code, with a search for lower electronic states, 2 runs (140 to 142 atoms): 69 to 91 s each on 16 vCPUs (AMD EPYC).", "RPBE single point in our DFT code, with a search for lower electronic states, 2 runs (140 to 142 atoms): 82 to 164 s each on 16 vCPUs (AMD EPYC, Intel Xeon).", "HSE06-D3(BJ) single point in our DFT code, with a search for lower electronic states, 2 runs (140 to 142 atoms): 24 to 29 s each on one H100.", "ωB97M-V single point in our DFT code, with a search for lower electronic states, 2 runs (140 to 142 atoms): 40 to 53 s each on one H100.", "rev-vdW-DF2 single point of a molecule in our DFT code, with a search for lower electronic states, 2 runs (3 to 5 atoms): 10 to 11 s each on 8 vCPUs (AMD EPYC).", "RPBE single point of a molecule in our DFT code, with a search for lower electronic states, 2 runs (3 to 5 atoms): 6 to 9 s each on 8 vCPUs (AMD EPYC).", "HSE06-D3(BJ) single point of a molecule in our DFT code, with a search for lower electronic states, 2 runs (3 to 5 atoms): 12 to 15 s each on 8 vCPUs (AMD EPYC).", "ωB97M-V single point of a molecule in our DFT code, with a search for lower electronic states, 2 runs (3 to 5 atoms): 34 to 40 s each on 8 vCPUs (AMD EPYC).", "rev-vdW-DF2 single points on 4 structures in our DFT code, with a search for lower electronic states (145 atoms): 291 s on 16 vCPUs (AMD EPYC).", "RPBE single points on 4 structures in our DFT code, with a search for lower electronic states (145 atoms): 1,153 s on 16 vCPUs (Intel Xeon).", "HSE06-D3(BJ) single points on 4 structures in our DFT code, with a search for lower electronic states (145 atoms): 78 s on one H100.", "ωB97M-V single points on 4 structures in our DFT code, with a search for lower electronic states (145 atoms): 163 s on one H100.", "r²SCAN+rVV10 force constants by finite differences in our DFT code, 5 runs (140 to 145 atoms): 458 to 1,174 s each on 16 vCPUs (AMD EPYC).", "r²SCAN+rVV10 force constants by finite differences in our DFT code, 2 runs (3 to 5 atoms): 35 to 64 s each on 8 vCPUs (AMD EPYC)."]}